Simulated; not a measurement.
{"property": "capture of carriers at a defect's level", "host": "4H-SiC", "formula": "SiC", "space_group": "P6_3mc", "defect": "As on a site of Si next to an interstitial H", "symbol": "As_Si–H_i", "level": "(+2/+1)", "lies_on": "the quasi-cubic site of Si", "method": "Every value is calculated by DFT, and not measured, in our plane-wave PAW DFT code. Each is under its method's name: the screened hybrid HSE06; DD-r²SCAN, which is r²SCAN with a share of 1/ε∞ = 0.151 of unscreened exact exchange; the middle-range hybrid HISS; or plain r²SCAN, whose gap is too narrow. The cell has 160 sites, on r²SCAN's lattice, with a shifted 2×2×2 k-mesh and smooth cutoffs centred on 480 eV (HSE06 and HISS) and 510 eV (DD-r²SCAN and r²SCAN). Each charge's start came from a search of many sites, shapes and spins in r²SCAN and HSE06, on an earlier build. HSE06 relaxed those starts. To find two states that a downhill path joins, one charge's structure is then given the other charge and relaxed. Each method relaxed both states at those spins, and followed each along the line through the minima, with closed shells kept unpolarised. Lower electronic states were searched for at both minima's structures, and not at the other points. The points take a looser SCF tolerance than the default, which moved a test's energy by under 0.2 meV. Where the carrier leaves its orbital on the defect, the difference of the two curves is extended as a straight line. Levels have Kumagai and Oba's correction (Phys. Rev. B 89, 195205), and count from that method's own band edges. The ions beyond the cell are added, as a second vibration that a point charge displaces, to the relaxation energies, Huang–Rhys factors, light, barriers and cross-sections. Cross-sections follow Alkauskas, Yan and Van de Walle (Phys. Rev. B 90, 075202), on each method's anharmonic curves. All take HSE06's electron–phonon coupling with the bands within 26 meV of the edge, uncorrected for the cell's charge, and a point charge's Sommerfeld factor at HSE06's harmonic mean mass. That analysis is by our own code. There is no spin–orbit coupling, dispersion term, vibrational entropy or narrowing of the gap by vibrations.", "lab_check": {"result": "This kind missed most of the marks that were set before it was compared with measurements. Only its levels passed. The figures are HSE06's, mostly for Si, Ge and GaN, and no gate oxide or silicon nitride was checked.", "levels": "Passed in HSE06 and DD-r²SCAN, and missed in the other two. 55 of 57 were found, and missed by 0.13 eV on average (10% of the gap), and by up to 0.67. DD-r²SCAN's missed by 0.13, HISS's by 0.18 and r²SCAN's by 0.28. Differences within a host missed by 0.14 eV, which is 90% of their mean size, though those over 0.2 eV had the right sign in 93% of pairs. The only three in oxides (Ga₂O₃ and ZnO) were all about 0.4 eV too shallow (34 to 71% of their depth). HSE06's gaps of GaN and AlN are 8% too narrow, and the other hybrids' 5 to 16% too wide. Oxides' gaps may be further off.", "relaxation_energies": "Missed. 20 were too large by 0.17 eV on average (53% of the measured mean), as an offset and not a factor, and the other hybrids' were larger still. In GaN about 0.07 eV of that comes from how the measured ones are defined. Changes within a host were good to 28%, and those over 0.1 eV had the right sign in 96% of pairs. Ten phonon energies were 37% too low, largely as they leave out the ions beyond the cell.", "light": "Missed. All 16 energies were too low, by 0.45 eV on average (17%; DD-r²SCAN's missed by 12% and HISS's by 11%) and by up to 1.3 in ZnO, though changes over 0.2 eV within a host all had the right sign. Ten widths in GaN were within 11% on average, but their order was unreliable.", "cross_sections": "Missed badly. 30 of 44 got a value. The 16 that release under three times their relaxation energy were off by a median factor of 10, and by up to 10⁵. The other 14 were off by a median factor of about 6,000, and by up to 10¹⁰ or more, nearly all too low, as were all 7 at attractive centres.", "barriers": "Missed. The cross-sections' own had a value for only 11, which missed by 0.02 eV on average, or as much as their size. Of the 16 classical barriers on the curves, 8 were under 0.1 eV, and the rest were 0.12 to 2.3 eV. So a high barrier or a small cross-section here doesn't show that the real capture is slow."}, "known_error": "A random sample, of 69 levels of 25 defects, was repeated in HSE06 in a cell about twice as large, at one k-point. In gaps over 2 eV the levels moved by 0.3% of the gap on average, the relaxation energies by 1.5% of their mean and the barriers by 5% of theirs. In narrower gaps those were 1.3%, 7% and 27%, the last mostly in a few cases. Cross-sections typically moved under twofold, but at worst by over 10⁵ (in Ge). By the later, fuller set of those repeats, about one in nine distances between the minima, and one in seven Huang–Rhys factors, moved by 10% or more. Searching 26 crossings in all coordinates changed their barriers by about 20% of their mean, and lowered 5 by over 0.1 eV. In a small cell, VASP's HSE06 repeated 172 sums of the two relaxation energies to 0.3% of their mean in the wider gaps, and to 0.5% in the narrower. In one more it ended in another electronic state, and was 55% higher. A barrier that rests on an extended curve is rough. Searching 61 defects again, with three times the random moves, found a lower state at 7 of their 183 stable charges (4%).", "definitions": "Q is the mass-weighted distance along the straight line from the higher charge's minimum (x = 0) to the lower's (x = 1). A charge's relaxation energy is its energy at the other's structure above its own minimum. Its phonon energy is from the cell's curvature along Q about that minimum, and its Huang–Rhys factor counts the phonons in its relaxation. A barrier on the curves is the least classical energy at which the two states meet, with the carrier at its band's edge. Tunnelling or a crossing off the line can make a real activation energy far lower, and a repulsive centre's field adds to it. Marcus's is (released − λ)²/4λ, for the mean relaxation energy λ, where the two are within twofold. A capture is inverted if it releases more than the final charge's relaxation energy. Light's energies are vertical ones, between the level and that band's edge. They're given where they lie in the gap and both charges keep the carrier on the defect, and don't show that it glows. A width is at half height, for a Gaussian. It takes one vibration along the line for all those in the cell, and so is narrower than they would give wherever soft and stiff ones both take part. A cross-section is for direct capture by many phonons alone, into one final structure, and is the coefficient over √(3kT/m), with the density-of-states mass. It leaves out capture through excited or hydrogen-like states, other vibrations, Auger capture and light, so a real one can be far larger. The carrier is taken to be in its band, though many oxides trap holes by themselves. A host's atom between the sites, with an empty site beside it, has sometimes just swung aside by about 1 Å, with its bonds whole. A small v is a vacancy.", "notes_with_values_in_HSE06_unless_they_name_another_method": ["Some of these results are doubtful; see the notes after them."], "band_gap_eV": {"HSE06": 3.14, "DD-r²SCAN": 3.5, "HISS": 3.68, "r²SCAN": 2.61}, "level_above_valence_band_eV": {"HSE06": 1.71, "DD-r²SCAN": 1.8, "HISS": 2.05, "r²SCAN": 1.25}, "distance_between_the_minima_u½Å": {"HSE06": 2.66, "DD-r²SCAN": 2.66, "HISS": 2.74, "r²SCAN": 2.62}, "longest_move_of_an_atom_Å": {"HSE06": 1.92, "DD-r²SCAN": 1.9, "HISS": 1.89, "r²SCAN": 1.91}, "part_of_each_relaxation_energy_from_ions_beyond_the_cell_eV": 0.09, "states": [{"charge": 2, "net_spin_μB": 0, "structure_in_HSE06": "One H lies between the sites, with 1 C at 1.12 Å. One As lies on a 4-fold site of Si, with 4 C at 1.90 to 1.94 Å and 1 H at 2.34 Å. Those two atoms are 2.34 Å apart.", "relaxation_energy_eV": {"HSE06": 1.36, "DD-r²SCAN": 1.4, "HISS": 1.59, "r²SCAN": 1.24}, "phonon_energy_meV": {"HSE06": 153, "DD-r²SCAN": 153, "HISS": 150, "r²SCAN": 154}, "Huang_Rhys_factor": {"HSE06": 9.1, "DD-r²SCAN": 9.3, "HISS": 11.0, "r²SCAN": 8.2}}, {"charge": 1, "net_spin_μB": 1, "structure_in_HSE06": "One H lies between the sites, with 1 C at 1.13 Å. One As lies on a 4-fold site of Si, with 4 C at 1.92 to 2.38 Å. Those two atoms are 3.51 Å apart.", "relaxation_is_a_rough_one_from_an_extended_curve_in": "HSE06, DD-r²SCAN, HISS and r²SCAN", "relaxation_energy_eV": {"HSE06": 2.66, "DD-r²SCAN": 1.67, "HISS": 3.08, "r²SCAN": 2.5}, "phonon_energy_meV": {"HSE06": 147, "DD-r²SCAN": 148, "HISS": 146, "r²SCAN": 147}, "Huang_Rhys_factor": {"HSE06": 18.0, "DD-r²SCAN": 11.0, "HISS": 21.0, "r²SCAN": 17.0}}], "electron_capture": {"reaction": "As_Si–H_i(+2) + e⁻ → As_Si–H_i(+1)", "centre": "attractive", "energy_released_eV": {"HSE06": 1.43, "DD-r²SCAN": 1.7, "HISS": 1.63, "r²SCAN": 1.36}, "barrier_rests_on_an_extended_curve_in": "HSE06, DD-r²SCAN, HISS and r²SCAN", "barrier_on_the_curves_eV": {"HSE06": "0.5 to 1.7, by where the extension begins", "DD-r²SCAN": "0.0 to 0.4, by where the extension begins", "HISS": "0.0 to 1.6, by where the extension begins", "r²SCAN": "0.5 to 1.7, by where the extension begins"}, "Marcus's_barrier_eV": {"HSE06": 0.04, "DD-r²SCAN": 0.0, "HISS": 0.05}, "absorbed_light_that_frees_the_carrier_eV": {"HSE06": 2.79, "DD-r²SCAN": 3.1, "HISS": 3.22, "r²SCAN": 2.6}, "no_cross_section": "The curves give none."}, "hole_capture": {"reaction": "As_Si–H_i(+1) + h⁺ → As_Si–H_i(+2)", "centre": "repulsive", "energy_released_eV": {"HSE06": 1.71, "DD-r²SCAN": 1.8, "HISS": 2.05, "r²SCAN": 1.25}, "barrier_on_the_curves_eV": {"r²SCAN": 0.0}, "Marcus's_barrier_eV": {"HSE06": 0.01, "DD-r²SCAN": 0.01, "HISS": 0.01}, "emitted_light_eV": {"HSE06": 0.35, "DD-r²SCAN": 0.4, "HISS": 0.46}, "its_width_at_0_K_eV": {"HISS": 0.36}, "doubts_on_the_cross_section": "In HSE06, DD-r²SCAN and HISS the curves cross close to the minimum at which the coupling was taken, where a coupling that is linear in the move vanishes, so the cross-section may be off tenfold or more, mostly by being too small.", "direct_multiphonon_cross_section_at_300_K_cm²": {"HSE06": 3.5e-19, "DD-r²SCAN": 2.8e-19, "HISS": 1.8e-19}, "its_range_among_the_hybrids_in_decades": 0.3, "in_HSE06": {"coupling_eV_per_u½Å": 0.063, "coupling_taken_at": "As_Si–H_i(+1)", "Sommerfeld_factor_at_300_K": 0.0028, "coefficient_at_300_K_cm³_per_s": 3.2e-12, "cross_section_cm²": {"150 K": 6e-20, "450 K": 7.8e-19}, "its_activation_energy_near_300_K_eV": 0.06}}, "agreement_between_methods": {"the_level_lies": {"in the gap's upper half": "HSE06, DD-r²SCAN and HISS", "in the gap's lower half": "r²SCAN"}, "the_electron's_capture_is": {"not inverted": "HSE06, HISS and r²SCAN", "inverted": "DD-r²SCAN"}, "the_hole's_capture_is": {"inverted": "HSE06, DD-r²SCAN, HISS and r²SCAN"}, "range_of_λ_among_the_hybrids_as_percent_of_its_mean": 41}, "atoms_in_HSE06": {"orbital_that_takes_the_carrier": "By Löwdin's projections at x = 0.5 and one k-point, which can make like atoms differ, it has 35% on As1 (mostly p) and 15% on C1 (mostly p), and 6% on the half of the atoms that is furthest from the defect.", "bonds_and_near_distances_that_change_most_Å_from_+2_to_+1": ["C1–As1 1.938 → 2.381", "C1–Si1 2.047 → 1.882", "Si2–C1 2.047 → 1.882", "Si3–C1 1.978 → 1.872", "C8–Si2 1.824 → 1.870", "Si1–C7 1.824 → 1.870"], "columns": "atom | place at x = 0, in Å from the defect's middle | move to x = 1, in Å | moments at x = 0 and 1, in μB | Bader charges likewise", "nearest_atoms": ["H1 | -1.00 -0.58 0.20 | -0.81 -0.47 -1.68 | 0.00 0.06 | 0.07 0.02", "As1 | 1.00 0.58 -0.20 | 0.02 0.01 0.03 | 0.00 0.34 | 1.50 1.19", "C1 | -0.60 -0.34 -0.81 | -0.32 -0.18 -0.19 | 0.00 0.09 | -1.88 -2.15", "Si1 | -2.28 0.66 -0.22 | 0.06 -0.09 0.01 | 0.00 0.02 | 2.85 2.87", "Si2 | -0.57 -2.30 -0.22 | -0.05 0.10 0.01 | 0.00 0.02 | 2.85 2.87", "C2 | 0.94 2.36 -0.85 | 0.01 0.01 0.00 | 0.00 0.05 | -2.34 -2.35", "C3 | 2.52 -0.36 -0.85 | 0.02 0.00 0.00 | 0.00 0.05 | -2.34 -2.35", "C4 | 0.94 0.54 1.71 | 0.02 0.01 0.04 | 0.00 0.06 | -2.35 -2.36", "C5 | -2.15 0.55 1.65 | 0.01 0.00 0.02 | 0.00 0.00 | -2.84 -2.86", "C6 | -0.60 -2.13 1.65 | 0.00 0.01 0.02 | 0.00 0.00 | -2.84 -2.86", "Si3 | -0.64 -0.37 -2.79 | 0.03 0.02 -0.05 | 0.00 0.03 | 2.86 2.87", "C7 | -2.15 2.36 -0.86 | 0.00 -0.04 0.01 | 0.00 0.00 | -2.86 -2.86", "C8 | 0.97 -3.04 -0.86 | -0.03 0.02 0.01 | 0.00 0.00 | -2.86 -2.86"]}, "curves_in_HSE06": {"columns": "x | Q in u½Å | the cell's energy in eV above its own minimum, of As_Si–H_i(+2) | of As_Si–H_i(+1). Brackets mark a point that the curve leaves out, as one charge's electrons are changing their state there or before it, and a dash one that wasn't obtained.", "points": ["-0.45 | -1.19 | 2.467 | –", "-0.29 | -0.78 | 1.324 | (2.090)", "-0.18 | -0.47 | 0.554 | (1.579)", "-0.08 | -0.20 | 0.118 | (1.180)", "0.00 | 0.00 | 0.000 | (1.063)", "0.10 | 0.27 | 0.230 | (1.289)", "0.20 | 0.53 | 0.939 | (1.992)", "0.30 | 0.80 | 2.002 | (3.041)", "0.40 | 1.06 | 3.027 | (3.915)", "0.50 | 1.33 | 3.497 | 4.046", "0.60 | 1.60 | 3.186 | 3.302", "0.70 | 1.86 | 2.386 | 2.072", "0.80 | 2.13 | 1.616 | 0.927", "0.90 | 2.39 | 1.223 | 0.217", "1.00 | 2.66 | 1.274 | 0.000", "1.08 | 2.87 | 1.563 | 0.107", "1.19 | 3.17 | 2.205 | 0.529", "1.33 | 3.55 | 3.150 | 1.280", "1.49 | 3.96 | (4.008) | 2.107"]}, "host_crystal": {"primitive_cell_Å": ["3.0779 0.0000 0.0000", "-1.5390 2.6655 0.0000", "0.0000 0.0000 10.0772"], "supercell_matrix": [[0, 4, 0], [2, -1, -1], [-5, -2, 0]], "nearest_image_Å": 12.3, "means_over_directions_in_r²SCAN": {"optical_permittivity": 6.64, "static_permittivity": 10.0, "mean_longitudinal_optical_phonon_meV": 121}, "masses_of_one_band_and_valley_in_HSE06": {"electron": {"density_of_states": 0.35, "harmonic_mean": 0.34}, "hole": {"density_of_states": 1.6, "harmonic_mean": 0.68}}}, "notes_on_the_results": {"notes_with_values_in_HSE06_unless_they_name_another_method": ["This As_Si–H_i(+2) lies 0.23 eV above the lowest that was found at that charge, which lies on the hexagonal site of Si. The level between the two charges' lowest states, which needs a change of site, is at 1.95 eV from the valence band's edge.", "As_Si–H_i(+1) is never the lowest charge (a negative U), by at least 0.57 eV: +2 and 0 are equal at 1.38 eV from the valence band's edge, though their lowest states and its own aren't all on one kind of site.", "In the search for starts this pair at +2 lay above its separated parts at every Fermi level, so there it isn't bound, and would last only while they can't move.", "In HSE06, HISS and r²SCAN the carrier changes its orbital on the defect between the minima. The curves keep to one orbital, so barriers beyond that change are less sure.", "In HSE06, DD-r²SCAN, HISS and r²SCAN a curve has a hump between the minima, so the straight line is a poor path, and its barriers, phonon energies and cross-sections may be far off."]}, "run_times": ["HSE06 relaxation and search for lower electronic states in our DFT code, 4 runs (161 atoms): 28 to 44 s each on one H100.", "HSE06 in our DFT code: both charges' relaxations, the points of both curves, and the searches for lower electronic states (161 atoms): 303 s on one H100.", "HSE06 relaxation of the perfect supercell, and band edges in the primitive cell, in our DFT code (160 atoms): 14 s on one H200.", "HSE06 electron–phonon couplings with the band edges in our DFT code (161 atoms): 100 s on one H100.", "DD-r²SCAN in our DFT code: both charges' relaxations, the points of both curves, and the searches for lower electronic states (161 atoms): 397 s on one H100.", "DD-r²SCAN relaxation of the perfect supercell, and band edges in the primitive cell, in our DFT code (160 atoms): 15 s on one H200.", "HISS in our DFT code: both charges' relaxations, the points of both curves, and the searches for lower electronic states (161 atoms): 341 s on one H100.", "HISS relaxation of the perfect supercell, and band edges in the primitive cell, in our DFT code (160 atoms): 38 s on one H200.", "r²SCAN in our DFT code: both charges' relaxations, the points of both curves, and the searches for lower electronic states (161 atoms): 1,608 s on 32 vCPUs (AMD EPYC 9755).", "r²SCAN relaxation of the perfect supercell, and band edges in the primitive cell, in our DFT code (160 atoms): 17 s on 32 vCPUs (AMD EPYC)."]}